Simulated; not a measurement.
{"formula": "LaY2MgCo", "space_group": "P4/mmm", "property": "orbital make-up of the electronic states", "method": {"name": "r²SCAN, with Löwdin's projections of the states", "program": "our DFT code", "known_error": "In our tests on 61 crystals, our DFT code and VASP agreed within 0.05 eV on a centre and 1 point on a share nine times in ten, but another choice of orbitals often changes a share by 10 to 60% of itself, and typically moves a centre by 0.1 eV, or by 0.3 for an early metal's d and 0.7 for a metal's p."}, "notes": ["Our DFT code projects the states on free atoms' orbitals, made orthogonal by Löwdin's method, and our own script averages over energy, so counts and shares are approximate.", "A shell's centre is the mean energy of the middle 80% of its filled states, over all its element's atoms, and its marks are the means around their 10% and 90% points. Its count includes its share of the bonds, so a formally empty shell has one too.", "Energies are from the Fermi level, and states are counted down to −12 eV, or −17 for La 5d and Y 4d. A shell may have gaps between its marks, so its centre is a mean and needn't be a level. Weight in a distant band can pull a mark far out, and the centre too.", "Densities of states are of both spins, and are converged to about 5%, except beside narrow peaks and in dips. Those at the Fermi level are averaged over about 0.1 eV, so beside a steep edge they take in its tail.", "The rest of the states lies in shells that aren't named, such as most elements' outer s, or in no orbital, as between the atoms. Most metals' empty p shells aren't projected on, so their neighbours' counts and shares take in part of that weight.", "The d shells of La and Y are wide enough to take in part of the neighbours' states, so their weight in the filled states and at the Fermi level can be too high.", "The f shell of La is empty in the free atom, so its count is mixed in from other states, and its weight in the filled states and at the Fermi level depends much on the projection.", "The remaining notes are on the crystal's structure and ground state.", "r²SCAN puts the magnetic metals Cr, Fe and Co too low in energy beside many of their compounds, so one that has been made can seem unstable, most of all where that element is among its competing phases."], "caution": "The crystal's structure or ground state is in some doubt; see the notes after the results.", "values": {"filled_shells": {"La 5d": {"electrons_per_atom": 2.6, "centre_eV": -1.66, "lower_mark_eV": -2.9, "upper_mark_eV": -0.2}, "La 4f": {"electrons_per_atom": 0.2, "centre_eV": -1.22, "lower_mark_eV": -2.2, "upper_mark_eV": -0.1}, "Y 4d": {"electrons_per_atom": 2.0, "centre_eV": -1.5, "lower_mark_eV": -2.9, "upper_mark_eV": -0.2}, "Co 3d": {"electrons_per_atom": 8.0, "centre_eV": -1.98, "lower_mark_eV": -2.5, "upper_mark_eV": -1.2}}, "states_at_the_fermi_level_per_eV_per_atom": 1.3, "mean_states_per_eV_per_atom_in_ranges_from_the_fermi_level": {"−1.5 to 0 eV": 0.86, "−0.3 to 0 eV": 1.0, "0 to 0.3 eV": 1.5, "0 to 1.5 eV": 0.99}, "shares_at_the_fermi_level_percent": {"Y 4d": 44, "La 5d": 24, "Co 3d": 6, "La 4f": 3, "the rest": 22}, "states_at_the_fermi_level_per_eV_per_atom_of_its_element": {"La 5d": 1.59, "La 4f": 0.19, "Y 4d": 1.44, "Co 3d": 0.41}}, "structure": {"cell": {"a": 5.344, "c": 5.165}, "sites": [["La", "1a", 0, 0, 0], ["Y", "2e", 0, 0.5, 0.5], ["Mg", "1c", 0.5, 0.5, 0], ["Co", "1b", 0, 0, 0.5]], "relaxed_in": "r²SCAN", "starting_structure": "a calculated one from the Alexandria database"}, "ground_state": {"method": "r²SCAN", "program": "our DFT code", "energy_above_hull_meV_per_atom": 114, "magnetic_order": "ferromagnetic", "kind_of_order_is_decided_in_this_method": false}, "notes_on_the_results": {"notes": ["Within 1.5 eV of the Fermi level the density of states, per eV and atom and averaged over about 0.1 eV, is highest (1.56) at +0.15 eV. It stays above half of that from −0.53 to +0.88 eV. Within 1.5 eV of the Fermi level it is lowest (0.53) at +1.15 eV.", "The remaining notes are on the crystal's structure and ground state.", "The magnetic order is undecided, since the lowest states are too close to rank with confidence. DFT often gives a metal weak moments that the real one lacks, so this one's may not be real."]}, "run_times": {"this_property": ["Our DFT code, r²SCAN single point with density of states, 2 runs (5 atoms, 1,872-point k-mesh for the density of states, spin-polarised): 15 s (7×7×7 k-mesh) and 43 s (1,100 k-points) on 16 vCPUs (AMD EPYC)."]}}